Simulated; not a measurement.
{"formula": "CaHgGa2Br8", "space_group": "R-3", "property": "band gap", "method": {"name": "HSE06, without phonons or spin–orbit coupling, but for the values that name the coupling", "program": "dft", "known_error": "In our tests on 31 oxides and halides of Zn, Cd, Ga, In, Ge, Sn or Sb, HSE06's gap was nearly always narrower than the measured one, by 0.55 eV on average."}, "notes": ["The change that spin–orbit coupling makes to the gap is from HSE06 made self-consistent with it.", "Coordinates of k are in the reciprocal axes of the conventional cell."], "caution": "The crystal's structure or ground state is in some doubt; see the notes after the results.", "values": {"band_gap_eV": 2.88, "gap_type": "indirect", "valence_top_at": "zone-boundary point k = (0, 0.5, 1)", "conduction_bottom_at": "Γ", "least_direct_gap_eV": 2.99, "least_direct_gap_at": "zone-boundary point k = (0, 0.5, 1)", "band_gap_with_spin_orbit_eV": 2.89, "least_direct_gap_with_spin_orbit_eV": 3.01}, "structure": {"cell": {"a": 6.753, "c": 28.835}, "sites": [["Ca", "3a", 0, 0, 0], ["Hg", "3b", 0, 0, 0.5], ["Ga", "6c", 0, 0, 0.245], ["Br", "6c", 0, 0, 0.1665], ["Br", "18f", -0.003, 0.3496, 0.9419]], "relaxed_in": "r²SCAN+rVV10", "starting_structure": "a calculated one from the Alexandria database"}, "ground_state": {"method": "r²SCAN+rVV10", "program": "dft", "energy_above_hull_meV_per_atom": 45, "band_gap_eV": 2.44, "band_gap_with_spin_orbit_eV": 2.45, "magnetic_order": "none"}, "notes_on_the_results": {"notes": ["The remaining notes are on the crystal's structure and ground state.", "The crystal's relaxation moved far from the starting structure.", "The crystal's strongest bonds, judged by their lengths, formed layers before its relaxation, and now form a three-dimensional network."]}, "run_times": {"this_property": ["HSE06 single point with band energies (12 atoms, 32 k-points, bands at 1 k-point): 32 s on 16 vCPUs (Intel Xeon).", "HSE06 single point (12 atoms, 16 k-points): 7 s on 16 vCPUs (Intel Xeon).", "HSE06+SOC single point (12 atoms, 16 k-points): 64 s on 16 vCPUs (Intel Xeon).", "Together these used 27 vCPU-minutes."]}}